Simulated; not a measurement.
{"formula": "Tb2OS2", "space_group": "P2_1/c", "property": "refractive index and optical absorption", "method": {"name": "r²SCAN by independent particles, moved to HSE06's gap, without excitons, local fields, phonons or spin–orbit coupling", "program": "our DFT code"}, "notes": ["The 4f electrons of Tb are held in the core, so every transition from or to them is missing, and the real crystal can absorb light below these onsets.", "The onsets share the error of HSE06's gap. In our tests on six semiconductors with 4f electrons in the core, HSE06's gap was narrower than the measured one, mostly an edge of absorption, by 0.35 eV on average and by up to 0.6.", "The remaining notes are on the crystal's structure and ground state.", "Tb is calculated as trivalent, with its 4f electrons held in the core, so their moment and levels are left out. Its PAW file is pslibrary's, regenerated with an added f projector that was set by agreement with VASP.", "Tb's filled 4f level can really lie above the anions' bands, and narrow the gap greatly.", "The gap in r²SCAN is usually too narrow, unless a real 4f level lies inside it."], "caution": "The crystal's structure or ground state is in some doubt; see the notes after the results.", "values": {"refractive_index_at_long_wavelengths": 2.37, "electronic_permittivity": 5.63, "refractive_index_at_589_nm": 2.47, "refractive_index_at_589_nm_by_polarisation": {"at 45° from a": 2.42, "at 35° from c": 2.5, "along b": 2.5}, "birefringence_at_long_wavelengths": 0.069, "birefringence_at_589_nm": 0.08, "abbe_number": 18, "onset_of_direct_absorption_at_1_per_μm_eV": 3.62, "onset_above_band_gap_eV": 0.13, "onset_of_direct_absorption_at_10_per_μm_eV": 4.07, "direct_absorption_at_589_nm_per_μm": 0, "efficiency_of_an_ideal_solar_cell_0.5_μm_thick_by_direct_absorption_percent": 0.8}, "structure": {"cell": {"a": 8.296, "b": 6.925, "c": 6.883, "beta": 99.35}, "sites": [["Tb", "4e", 0.0768, 0.1426, 0.3206], ["Tb", "4e", 0.3616, 0.554, 0.2495], ["O", "4e", 0.1167, 0.0871, 0.6496], ["S", "4e", 0.1796, 0.6355, 0.5737], ["S", "4e", 0.4233, 0.2231, 0.4699]], "relaxed_in": "r²SCAN", "starting_structure": "a calculated one from the Materials Project"}, "ground_state": {"method": "r²SCAN", "program": "our DFT code", "energy_above_hull_meV_per_atom": 6, "magnetic_order_without_4f_moments": "none"}, "notes_on_the_results": {"notes": ["Every transition is moved up by 0.61 eV, which makes the least direct gap 3.60 eV, as in HSE06. The band gap in HSE06 is 3.49 eV, and without phonons nothing is absorbed between the two.", "The transition across r²SCAN's least direct gap, at Γ, is weak: its Kane energy 2|p|²/m is 0.31 eV, as a mean over polarisations. The first transition at that point whose mean Kane energy is 1 eV or more lies 1.02 eV higher.", "Some polarisation reaches 1 per μm at 3.60 eV, and at 3.77 eV all of them do, a spread of 0.17 eV. The first polarisation lies at 34° from c and the last at 3° from a, 62° apart.", "Up to 11 eV, the mean ε₂, smoothed, has a peak of 9.2 at 6.4 eV.", "The remaining notes are on the crystal's structure and ground state.", "Learned potentials relaxed some other structures of this formula and put them higher, and DFT didn't calculate them, so one may still be lower."], "on_the_method": {"known_error": "We have no test with 4f electrons held in the core, and in our tests on 54 other crystals with direct gaps over 1.2 eV, it missed the refractive index measured below the gap by 3% on average."}}, "run_times": {"this_property": ["Our DFT code, HSE06 single point with band energies (20 atoms, 24 k-points, bands at 5 k-points): 9.6 min on 16 vCPUs (Intel Xeon).", "Our DFT code, r²SCAN single point with independent-particle optics, 2 runs (20 atoms, 40 k-points): 30 s (1 k-point for the optics, 76 empty bands) and 11 min (116 empty bands) on 4 vCPUs (AMD EPYC).", "Together these used 3.3 vCPU-hours."]}}